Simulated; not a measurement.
{"formula": "V2Ni3", "space_group": "Cmcm", "property": "magnetic ground state among collinear orders", "method": {"name": "r²SCAN", "program": "dft", "known_error": "On metals of V to Ni other than oxides and halides in our tests, it told rightly whether a magnet has a net moment or is an antiferromagnet in 82 of 96, made strong magnets' net moments 14% too large on average, and gave moments to 13 of 22 that have no magnetic order. Its competing phases and elements may have used any of our builds. Put on one zero, their energies agreed within 0.13 meV per atom in nine of ten, but about one magnetic run in fifty ended in another state."}, "notes": ["The moments are spins alone, and a site's is that within a sphere whose radius is about 0.4 of its atom's shortest bond.", "A label such as Ni1 counts that element's sites, in the structure's order.", "Plain r²SCAN's moments in the antiferromagnetic metals that we tested were about right where the measured ones are large, but 1 to 2 μB too high where those are about 2 μB or less. Plain r²SCAN also gives moments, small or large, to many metals that have no magnetic order."], "caution": "Some of these results are doubtful; see the notes after them.", "structure": {"cell": {"a": 12.737, "b": 4.383, "c": 4.118}, "sites": [["V", "8g", 0.1045, 0.1947, 0.25], ["Ni", "4c", 0, 0.6724, 0.25], ["Ni", "8g", 0.2019, 0.6728, 0.25]], "relaxed_in": "r²SCAN", "starting_structure": "a calculated one from the Open Quantum Materials Database"}, "values": {"magnetic_order": "antiferromagnetic", "kind_of_order_is_decided_in_this_method": true, "net_moment_μB_per_formula_unit": 0.0, "site_moments_μB": {"V": [0.78, -0.78], "Ni1": [0.25, -0.25], "Ni2": [0.11, -0.11]}, "list_of_orders": [{"order": "the ground state's order (spins opposed in none of the V–V pairs at 2.67 Å, none at 3.38 Å, all at 4.27 Å and half at 4.30 Å)", "energy_meV_per_magnetic_atom": -20}, {"order": "spins opposed in none of the V–V pairs at 2.67 Å, all at 3.38 Å, half at 4.27 Å and 3/4 at 4.30 Å", "energy_meV_per_magnetic_atom": -18.5}, {"order": "parallel spins", "energy_meV_per_magnetic_atom": 0}, {"order": "spins opposed in 1/3 of the V–V pairs at 2.67 Å, none at 3.38 Å, all at 4.27 Å and all at 4.30 Å", "energy_meV_per_magnetic_atom": 10.4}]}, "ground_state": {"method": "r²SCAN", "program": "dft", "energy_above_hull_meV_per_atom": 27}, "notes_on_the_results": {"notes": ["By their coarse meshes of k-points, the list's energies can be several meV off.", "Spins are parallel out to 4.12 Å, and opposed in all of the V–V pairs at 4.27 Å and in half at 4.30 Å. The spins form (100) layers 2.7 to 3.7 Å apart, two up and two down.", "This is the lowest state found from 17 collinear starts. The list's distances and energies, per V, are from rougher runs with fewer k-points, on the structure relaxed from parallel spins. With the full k-points, and relaxed only where that promised a gain, this state lies 21 meV per V below parallel spins. Relaxing this order promised next to no gain, so its structure is the one to which the parallel start relaxed. The list leaves out further states, from +14.5 up."]}}